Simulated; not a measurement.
{"formula": "MnSnSbO6", "space_group": "C2/c", "property": "electric field gradients and quadrupole couplings", "method": {"name": "r²SCAN+U (U = 1.7 eV on Mn)", "program": "dft", "known_error": "In our tests on 74 crystals, none a known magnet or with a U, 83 quadrupole couplings lay typically 10% from the measured ones, but small ones can be far off, and in four salts with nearly degenerate d orbitals Fe's Mössbauer splittings were mostly 1.6 to 3 times too large."}, "notes": ["The gradients are for atoms at rest. Vzz is the tensor's principal value of largest size. A coupling is the size of eQVzz/h, for the isotope's tabulated quadrupole moment Q (Stone, IAEA, INDC(NDS)-0833, 2021). A site's number counts its element's sites in the structure's order.", "Spin–orbit coupling is left out, which can move the gradients at and beside Sn and Sb. In our tests it moved some heavy elements' by next to nothing, and Bi's in Bi₂Se₃ by over half.", "The gradients are those of the magnetic state, whose order, uneven filling of the orbitals or slight distortion can give a site a gradient or an asymmetry that the structure's symmetry forbids. Where it makes a site's atoms differ, the largest is given. An NQR line leaves out the hyperfine field of that order, which would split it.", "The remaining notes are on the crystal's structure and ground state.", "In our tests on oxides, the gap in r²SCAN with a U missed measured ones by 0.5 eV on average, and was about as often too wide as too narrow.", "r²SCAN+U can choose the wrong magnetic order, or give one to a crystal that really has none.", "With a U, an order of the d orbitals can distort a crystal far more than it really does."], "caution": "The crystal's structure or ground state is in some doubt; see the notes after the results.", "values": {"sites": {"Mn": {"Vzz_1e21_V_per_m2": -4.37, "asymmetry": 0.65, "isotope": "55Mn", "quadrupole_coupling_size_MHz": 34.9, "highest_NQR_line_MHz": 9.78}, "Sn": {"Vzz_1e21_V_per_m2": -12.9, "asymmetry": 0.67}, "Sb": {"Vzz_1e21_V_per_m2": 8.72, "asymmetry": 0.31, "Vzz_axis": "at 79° to its shortest bond (to O)", "isotope": "121Sb", "quadrupole_coupling_size_MHz": 114, "highest_NQR_line_MHz": 33.7}, "O1": {"Vzz_1e21_V_per_m2": -11.7, "asymmetry": 0.39, "isotope": "17O", "quadrupole_coupling_size_MHz": 7.21, "highest_NQR_line_MHz": 2.1}, "O2": {"Vzz_1e21_V_per_m2": -11.7, "asymmetry": 0.32, "isotope": "17O", "quadrupole_coupling_size_MHz": 7.26, "highest_NQR_line_MHz": 2.14}, "O3": {"Vzz_1e21_V_per_m2": -11.4, "asymmetry": 0.52, "isotope": "17O", "quadrupole_coupling_size_MHz": 7.06, "highest_NQR_line_MHz": 2.02}}}, "structure": {"cell": {"a": 5.124, "b": 9.164, "c": 8.779, "beta": 91.16}, "sites": [["Mn", "4a", 0, 0, 0], ["Sn", "4e", 0, 0.3206, 0.25], ["Sb", "4e", 0, 0.6523, 0.25], ["O", "8f", 0.1684, 0.4939, 0.372], ["O", "8f", 0.1696, 0.191, 0.8679], ["O", "8f", 0.1745, 0.1509, 0.3766]], "relaxed_in": "r²SCAN+U (U = 1.7 eV on Mn)", "starting_structure": "a calculated one from the Alexandria database"}, "ground_state": {"method": "r²SCAN+U", "program": "dft", "energy_above_hull_meV_per_atom": 140, "magnetic_order": "ferromagnetic"}, "notes_on_the_results": {"notes": ["By Löwdin's projections, Sb's p orbital along the axis of Vzz holds 0.58 electrons, and the two across it 0.59 each on average. These counts move charge from anions to cations, so they compare only between sites with like neighbours, and to about 0.03 electron. In our tests an imbalance of under 0.2 electron followed the gradient poorly.", "The remaining notes are on the crystal's structure and ground state.", "The crystal's relaxation began in space group P-31c with 18 atoms in the primitive cell, and didn't keep that symmetry.", "The electrons with a U may settle in several states, and this is the lowest that a search found in this cell."]}, "run_times": {"this_property": ["r²SCAN+U single point with electric field gradients (36 atoms, 90 k-points, spin-polarised): 76 s on 16 vCPUs (AMD EPYC).", "r²SCAN+U single point (36 atoms, 90 k-points, spin-polarised): 83 s on 16 vCPUs (AMD EPYC).", "Together these used 42 vCPU-minutes."]}}